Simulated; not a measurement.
{"formula": "ScCrPd4Ga2", "space_group": "P4/mmm", "property": "relaxed structure and formation energy", "method": {"name": "r²SCAN", "program": "dft", "known_error": "On magnetic metals in our tests, it missed measured formation enthalpies by 0.08 eV per atom and volumes by 2% on average. Its competing phases and elements may have used any of our builds. Put on one zero, their energies agreed within 0.13 meV per atom in nine of ten, but about one magnetic run in fifty ended in another state."}, "notes": ["The hull is built from a list of measured and predicted phases of these elements, in the same method. Most of those were relaxed by a learned potential and then loosely by DFT, which in a few left the potential's cell as it was.", "In our tests the cohesive energies of 22 transition metals missed by 0.4 eV per atom on average, and a compound carries its elements' errors in proportion.", "The states at the Fermi level are averaged over about 0.1 eV.", "A label such as Ga1 counts that element's sites, in the structure's order.", "Our list of phases has no other structure of this formula, so none was compared.", "r²SCAN puts the magnetic metals Cr, Fe and Co too low in energy beside many of their compounds, so one that has been made can seem unstable, most of all where that element is among its competing phases. In our tests, the formation energies of CoSb, Co₂P, Zr₂Co, HfCo₂, FeGe, FeSi and Cr₃Si lay about 0.1 to 0.2 eV per atom above measured ones, but those of Pt's alloys with Cr or Fe (CrPt₃, FePt, FePt₃ and Fe₃Pt) lay about as far below.", "r²SCAN can give a metal moments that are too large, or that the real one lacks, and can choose the wrong order."], "caution": "Some of these results are doubtful; see the notes after them.", "values": {"formation_energy_eV_per_atom": -0.651, "energy_above_hull_meV_per_atom": 47, "cohesive_energy_eV_per_atom": 4.35, "band_gap_eV": 0.0, "states_at_fermi_level_per_eV_per_atom": 0.28, "unenhanced_sommerfeld_coefficient_mJ_per_K2_per_mol_of_atoms": 0.66, "density_g_per_cm3": 9.08, "volume_Å3_per_atom": 15.14, "magnetic_order": "antiferromagnetic", "kind_of_order_is_decided_in_this_method": true, "net_moment_μB_per_formula_unit": 0.0, "dimensions_of_bonding": 3, "is_polar": false, "nearest_neighbours_Å": {"Cr–Pd": 2.73, "Pd–Ga": 2.73, "Sc–Pd": 2.75}, "neighbours": {"Sc": "8 Pd at 2.75 Å and 4 Ga at 2.87 Å [cuboctahedron]", "Cr": "8 Pd at 2.73 Å and 4 Ga at 2.87 Å [cuboctahedron]", "Pd": "2 Cr at 2.73 Å, 4 Ga (2 at 2.73 and 2 at 2.75 Å), 2 Sc at 2.75 Å and 4 Pd at 2.87 Å [cuboctahedron]", "Ga1": "8 Pd at 2.73 Å and 4 Cr at 2.87 Å [cuboctahedron]", "Ga2": "8 Pd at 2.75 Å and 4 Sc at 2.87 Å [cuboctahedron]"}, "lowest_mixture_of_other_formulas": [{"formula": "ScPd5Ga2", "space_group": "I4/mmm", "share_of_atoms": 0.5, "formation_energy_eV_per_atom": -0.779, "structure_is_by_analogy": true}, {"formula": "ScPd3Ga2", "space_group": "P6_3/mmc", "share_of_atoms": 0.375, "formation_energy_eV_per_atom": -0.824, "structure_is_by_analogy": true}, {"formula": "Cr", "share_of_atoms": 0.125}], "energy_above_that_mixture_meV_per_atom": 47}, "structure": {"cell": {"a": 4.058, "c": 7.357}, "sites": [["Sc", "1a", 0, 0, 0], ["Cr", "1d", 0.5, 0.5, 0.5], ["Pd", "4i", 0, 0.5, 0.2522], ["Ga", "1b", 0, 0, 0.5], ["Ga", "1c", 0.5, 0.5, 0]], "relaxed_in": "r²SCAN", "before_relaxation": {"source": "a calculated one from the Open Quantum Materials Database", "space_group": "P4/mmm", "cell": {"a": 4.354, "c": 6.59}, "sites": [["Sc", "1a", 0, 0, 0], ["Cr", "1d", 0.5, 0.5, 0.5], ["Pd", "4i", 0, 0.5, 0.2567], ["Ga", "1b", 0, 0, 0.5], ["Ga", "1c", 0.5, 0.5, 0]]}}, "notes_on_the_results": {"notes": ["DFT reaches this structure both by itself and after a learned potential has taken the relaxation's first steps. No distortion of lower symmetry was looked for, except any that an order of spins or orbitals brings, so the crystal may be unstable against one.", "The crystal's relaxation moved far from the starting structure.", "The formation energy is relative to hcp Sc (ferromagnetic in r²SCAN, unlike the real metal; the moments lower that metal by about 40 meV per Sc atom), antiferromagnetic bcc Cr, fcc Pd (ferromagnetic in r²SCAN, unlike the real metal; the moments lower that metal by about 10 meV per Pd atom) and α-Ga.", "Its electrons could fill whole bands, but these overlap the next by at least 0.90 eV."]}, "run_times": {"relaxation_and_ground_state": ["The learned potential PET-OMat, first guess at the structure, which DFT may not use (8 atoms): 10 s on 4 vCPUs (AMD EPYC).", "r²SCAN single point, 20 runs (spin-polarised): from 15 s (8 atoms, 384 k-points, light settings) to 55 s (16 atoms, 196 k-points, light settings) on 4 vCPUs (Intel Xeon), summing to 9.4 min.", "r²SCAN single point, 10 runs (spin-polarised): from 6 s (16 atoms, 200 k-points, light settings) to 66 s (16 atoms, 360 k-points) on 16 vCPUs, summing to 4.3 min.", "r²SCAN relaxation, 6 runs (spin-polarised): from 11 s (8 atoms, 300 k-points, 7 steps) to 2.3 min (16 atoms, 360 k-points, 6 steps) on 16 vCPUs, summing to 4.5 min.", "r²SCAN relaxation (8 atoms, 108 k-points, spin-polarised, 4 steps): 17 s on 4 vCPUs (Intel Xeon).", "r²SCAN single point with band energies (16 atoms, 392 k-points, bands at 111 k-points, spin-polarised): 58 s on 16 vCPUs (Intel Xeon).", "Together these used 3.3 vCPU-hours."]}}